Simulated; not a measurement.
{"formula": "Sr3GeH2", "space_group": "Cmcm", "property": "relaxed structure and formation energy", "method": {"name": "r²SCAN+rVV10", "program": "dft"}, "notes": ["The hull is built from a list of measured and predicted phases of these elements, in the same method. Most of those were relaxed by a learned potential and then loosely by DFT, which in a few left the potential's cell as it was.", "The formation energy leaves out zero-point energy, which matters with so much hydrogen.", "A label such as Sr1 counts that element's sites, in the structure's order.", "Our list of phases has no other structure of this formula, so none was compared."], "caution": "Some of these results are doubtful; see the notes after them.", "values": {"formation_energy_eV_per_atom": -0.623, "energy_above_hull_meV_per_atom": 53, "cohesive_energy_eV_per_atom": 3.05, "band_gap_eV": 0.6, "gap_is_direct": true, "least_direct_gap_eV": 0.6, "density_g_per_cm3": 3.73, "volume_Å3_per_atom": 25.06, "magnetic_order": "none", "dimensions_of_bonding": 3, "is_polar": false, "nearest_neighbours_Å": {"Sr–H": 2.39, "Sr–Ge": 3.37}, "neighbours": {"Sr1": "4 H at 2.40 Å and 2 Ge at 3.42 Å (Ge–Sr–Ge 99°) [SrH₄, all to one side, with angles of 66, 76 and 110°]", "Sr2": "2 H at 2.39 Å (66° apart) and 3 Ge (2 at 3.37 and 1 at 3.51 Å)", "Ge": "8 Sr (4 at 3.37, 2 at 3.42 and 2 at 3.51 Å)", "H": "4 Sr (2 at 2.39 and 2 at 2.40 Å) [HSr₄ tetrahedron, angles 104 to 114°]"}, "shortest_distances_of_other_pairs_Å": {"Sr–Sr": 3.71}, "lowest_mixture_of_other_formulas": [{"formula": "Sr2Ge", "space_group": "Pnma", "share_of_atoms": 0.5, "formation_energy_eV_per_atom": -0.665, "structure_is_from": "the Materials Project"}, {"formula": "SrH2", "space_group": "Pnma", "share_of_atoms": 0.5, "formation_energy_eV_per_atom": -0.687, "structure_is_from": "the Materials Project"}], "energy_above_that_mixture_meV_per_atom": 53}, "structure": {"cell": {"a": 9.344, "b": 12.366, "c": 5.205}, "sites": [["Sr", "4c", 0, 0.1109, 0.25], ["Sr", "8g", 0.1983, 0.3785, 0.25], ["Ge", "4c", 0, 0.7091, 0.25], ["H", "8e", 0.1587, 0, 0]], "relaxed_in": "r²SCAN+rVV10", "before_relaxation": {"source": "a calculated one from the Alexandria database", "space_group": "Cmcm", "cell": {"a": 9.427, "b": 12.497, "c": 5.235}, "sites": [["Sr", "4c", 0, 0.1098, 0.25], ["Sr", "8g", 0.1991, 0.378, 0.25], ["Ge", "4c", 0, 0.7104, 0.25], ["H", "8e", 0.1595, 0, 0]]}}, "notes_on_the_results": {"notes": ["DFT reaches this structure both by itself and after a learned potential has taken the relaxation's first steps. No distortion of lower symmetry was looked for, except any that an order of spins or orbitals brings, so the crystal may be unstable against one.", "With a gap as narrow as this crystal's, r²SCAN+rVV10 can put the wrong valley lowest, as it does in Ge.", "Through its 4 H, Sr1 shares edges with 4 Sr, and corners with 4 Sr (Sr–H–Sr 106°). Through its 2 H, Sr2 shares an edge with 1 Sr, and corners with 4 Sr (Sr–H–Sr 106 to 112°). That count leaves out Ge.", "The formation energy is relative to fcc Sr (ferromagnetic in r²SCAN+rVV10, unlike the real metal; the moments lower that metal by about 8 meV per Sr atom), diamond Ge and H₂ molecules.", "No moments survive from a start with parallel spins.", "The band gap is direct, at Γ.", "At its size, the gap in r²SCAN+rVV10 is typically 20 to 40% too narrow, by our tests, and can be under half the real one."], "on_the_method": {"known_error": "On compounds with a large volume per atom in our tests, it missed measured formation enthalpies by 0.06 eV per atom and volumes by 1.7% on average. Its competing phases and elements may have used any of our builds. Put on one zero, their energies agreed within 0.13 meV per atom in nine of ten, but about one magnetic run in fifty ended in another state."}}, "run_times": {"relaxation_and_ground_state": ["The learned potential PET-MAD, first guess at the structure, which DFT may not use (12 atoms): 12 s on 4 vCPUs (Intel Xeon).", "r²SCAN+rVV10 single point, 3 runs (12 atoms): from 19 s (32 k-points, spin-polarised) to 20 s (120 k-points) on 4 vCPUs (Intel Xeon), summing to 59 s.", "r²SCAN+rVV10 relaxation (12 atoms, 72 k-points, 6 steps): 10 s on 16 vCPUs (Intel Xeon).", "r²SCAN+rVV10 relaxation (12 atoms, 32 k-points, 4 steps): 16 s on 4 vCPUs (Intel Xeon).", "r²SCAN+rVV10 single point with band energies (12 atoms, 80 k-points, bands at 91 k-points): 14 s on 16 vCPUs (Intel Xeon).", "r²SCAN+rVV10 single point with band energies (12 atoms, 80 k-points, bands at 4 k-points): 16 s on 4 vCPUs (Intel Xeon).", "Together these used 13 vCPU-minutes."]}}